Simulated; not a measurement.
{"material": "amorphous SiO₂/largely crystalline HfO₂ with an oxide layer of Pm, at 3.6×10¹⁴ cations/cm²", "family": "thinner and thicker dipole layers between amorphous silica and largely crystalline hafnia", "design": {"dopant": "Pm", "codopant": null, "share": 50, "cations": 4}, "added_cations_1e14_per_cm2": {"Pm": 3.63}, "method": "Learned potentials made this structure. NEP89 quenched the two films, and PET-MAD relaxed them, and then, with every mass set to 25 u, melted the middle of the stack at 5000 K, held it at 3200 K for 4.5 ps, cooled it to 1400 K in 9 ps and then to 100 K, and relaxed it. r²SCAN in our DFT code at 500 eV (PAW, Γ point, dipole correction) then relaxed it for up to 12 steps, towards 0.12 eV/Å. Atoms tagged 0 stayed where the potentials put them, and those tagged 2 moved as one body. The undoped stacks' and crystalline oxides' values were calculated beforehand in our DFT code, with the same PAW files. A threshold shift is the vacuum step of a blank, which is the same stack with a layer of HfO₂, less this stack's. The learned potential is poor for open 4f shells, so it melted La in place of Pm, and only the DFT relaxation tells the two apart. There Pm is trivalent, with its 4f electrons held in the core, so their levels are left out of the gap. The blank's layer has as many cations as this one. What HSE06 adds to the blank is taken from a blank with eight. No cell was tested for whether bonds still join the silica to the hafnia.", "check_against_measurements": "At this dose the method failed its check. With La, Al and Y, mean shifts from the blank were 0.165 V off, where predicting no shift gives 0.166, though the three came out in the measured order. From the stack with no layer, which wasn't the check's zero, they were 0.05 V off. The measured values were interpolated or scaled from other doses, and the other elements and quantities are unchecked at this one. No measured shift was compared for Pm.", "limits": "There is no silicon channel, gate metal or fixed charge, and the layer was put at the interface by hand. The potentials have no explicit long-range electrostatics. PET-MAD's energies favour large dipoles more than r²SCAN's do, so it probably exaggerates differences between layers. The slab's free faces can set its gap. The melt's height is fixed by an assumed volume for each oxide, which the added thickness mostly repeats.", "note": "This is one small glass. Its step scatters from glass to glass by 0.6 to 1.2 V, depending on the layer, so only the mean of many is a prediction. A state's shares are as our DFT code divides it among the atoms, and another division would give other shares.", "caution": "Some of these results are doubtful; see the notes after them.", "zero_of_the_shifts": "The blank only adds HfO₂ to HfO₂, which should shift nothing, yet its vacuum step lies 0.21 ± 0.05 V from that of the stack with no layer, for an unknown cause. So the zero of these shifts is unsure by about that much, and those from the blank were mostly more negative than the measured ones.", "threshold_shift_of_all_cells_V": {"mean": -0.421, "standard_error": 0.082, "cells": 128, "mean_from_the_stack_with_no_layer": -0.207}, "r2SCAN": {"vacuum_step_hafnia_less_silica_eV": -1.689, "slab_gap_eV": 3.8, "highest_filled_state_shares": {"O": 0.95, "Si": 0.03, "Hf": 0.0, "Pm": 0.02}, "lowest_empty_state_shares": {"O": 0.4, "Si": 0.0, "Hf": 0.59, "Pm": 0.0}, "threshold_shift_V": 0.702, "largest_force_left_eV_per_angstrom": 0.144, "dopants": {"Pm": {"effective_coordination_number": 4.68, "oxygen_bond_angstrom": 2.346, "share_of_its_oxygens_on_Si": 0.82, "share_of_its_oxygens_on_Hf": 0.35}}, "Si_O_Si_bridges": 37, "oxygens_on_one_Si": 21, "O_O_bonds": 0}, "structure_from_the_learned_potentials": {"cell_angstrom": [10.5, 10.5, 28.0], "elements": "O O Si O O O O O O Si Si O Si Si Si O O O Si O O O Si O O O Si Si O O Si O O O Si O Si O O Si O O O O O Si O Si O Si Si O O Si Si Si O O O O O Si O O O O Si Si O O O O Hf Hf O Hf O O Hf O Hf O O Hf Hf O Hf O Hf O O O O O O Hf O O O O O Hf O Hf O O Hf Hf O O Hf O O O O O O O O O Hf O O O O Hf O O Hf Hf Hf O O Hf O Hf Hf O O O O O Hf O Pm O O O Pm Pm Pm O O O", "tags": "1000010001111101010001000001111010010001110111011001110010010001001010101112121211112221212222111111221111212121222121221211221211112222222211221111111111", "positions_angstrom": [[5.292, 4.276, 10.13], [2.27, 1.735, 8.364], [4.449, 5.534, 6.166], [8.019, 7.15, 5.173], [8.524, 3.012, 6.398], [9.735, 6.308, 10.174], [5.318, 6.712, 5.425], [0.569, 9.319, 8.613], [6.514, 10.289, 7.664], [2.727, 0.717, 9.502], [3.163, 6.089, 16.291], [5.811, 8.734, 9.735], [10.074, 3.358, 10.087], [2.196, 8.046, 11.706], [6.81, 8.898, 8.481], [10.312, 1.836, 10.461], [5.598, 1.404, 5.8], [8.332, 9.049, 9.097], [6.651, 0.181, 6.065], [6.735, 7.722, 7.371], [9.37, 0.597, 7.817], [3.049, 7.572, 15.692], [8.494, 4.187, 7.51], [1.124, 5.967, 8.289], [9.398, 8.479, 6.864], [2.342, 7.92, 7.142], [1.857, 1.486, 6.776], [0.793, 5.886, 9.867], [2.603, 0.986, 10.995], [2.993, 4.854, 15.205], [8.96, 0.821, 15.31], [7.057, 4.287, 8.211], [7.228, 5.919, 11.034], [2.818, 5.676, 6.072], [5.484, 4.293, 8.555], [10.255, 1.855, 15.508], [4.62, 2.615, 6.298], [8.17, 0.663, 5.629], [8.886, 5.684, 7.094], [5.025, 8.236, 11.092], [4.759, 1.232, 13.679], [5.678, 8.611, 12.51], [1.88, 10.378, 6.544], [5.503, 4.657, 12.697], [0.908, 4.31, 10.278], [9.268, 5.4, 14.247], [4.791, 5.529, 7.761], [5.709, 5.355, 11.289], [3.491, 8.816, 11.082], [1.972, 9.331, 7.777], [1.638, 6.504, 6.822], [8.968, 3.984, 11.134], [2.594, 7.55, 13.19], [8.776, 5.602, 11.298], [9.27, 1.555, 6.494], [6.573, 7.714, 5.751], [1.771, 6.852, 10.686], [0.367, 1.914, 6.217], [4.869, 4.063, 5.566], [2.565, 10.287, 14.146], [4.868, 2.918, 7.9], [9.285, 6.987, 6.212], [3.149, 9.836, 8.769], [7.453, 1.512, 15.286], [9.59, 3.572, 8.538], [6.321, 9.27, 5.279], [3.217, 1.279, 14.044], [9.541, 9.507, 8.12], [0.932, 9.048, 12.014], [3.066, 2.214, 5.978], [4.788, 6.635, 10.986], [0.346, 6.641, 5.82], [4.929, 4.424, 18.657], [8.474, 4.193, 18.75], [10.203, 0.243, 19.138], [3.259, 0.674, 21.29], [6.701, 8.389, 19.063], [8.509, 9.765, 20.811], [5.007, 9.469, 18.545], [6.758, 7.36, 22.824], [10.404, 1.754, 17.598], [3.123, 2.025, 15.502], [8.566, 8.022, 17.488], [6.728, 1.796, 17.385], [10.259, 5.921, 21.301], [3.255, 4.547, 22.774], [8.512, 3.257, 22.397], [1.641, 0.54, 17.339], [5.01, 8.508, 22.395], [1.693, 5.841, 17.149], [1.51, 7.037, 21.008], [5.008, 1.792, 21.004], [5.01, 7.04, 21.006], [3.257, 9.798, 22.758], [0.591, 8.436, 17.495], [8.446, 9.638, 18.669], [8.556, 2.7, 17.401], [5.68, 8.431, 16.694], [4.664, 5.806, 17.046], [3.378, 0.42, 19.17], [10.258, 7.36, 22.824], [3.259, 5.92, 21.301], [3.347, 8.437, 18.533], [1.603, 4.455, 18.74], [5.004, 0.49, 17.144], [10.314, 5.748, 19.085], [6.758, 5.924, 21.298], [3.37, 1.697, 17.47], [10.263, 2.107, 22.817], [6.665, 3.185, 18.938], [8.509, 8.511, 22.396], [5.196, 3.058, 16.931], [8.514, 4.516, 20.818], [1.513, 1.791, 20.999], [1.505, 9.763, 20.81], [6.901, 0.445, 18.971], [6.761, 9.803, 22.767], [9.891, 6.629, 15.228], [5.014, 9.764, 20.812], [10.264, 4.549, 22.775], [1.737, 9.541, 18.694], [3.259, 2.104, 22.824], [6.59, 5.706, 19.138], [1.426, 3.152, 17.067], [5.005, 4.513, 20.818], [5.008, 3.256, 22.399], [8.353, 5.548, 17.275], [6.76, 4.55, 22.769], [1.56, 3.46, 15.026], [6.78, 7.016, 17.571], [10.147, 6.713, 17.258], [3.261, 5.58, 19.27], [8.508, 7.04, 21.006], [10.261, 0.672, 21.291], [6.759, 2.11, 22.82], [1.509, 8.507, 22.395], [6.759, 0.674, 21.292], [3.262, 7.357, 22.827], [10.258, 9.801, 22.766], [8.51, 1.791, 21.004], [10.359, 3.2, 19.036], [3.294, 3.149, 18.825], [1.512, 3.256, 22.397], [1.509, 4.512, 20.816], [5.941, 3.402, 14.403], [7.851, 4.748, 14.593], [9.258, 6.108, 12.76], [9.504, 10.305, 14.184], [0.96, 8.474, 14.497], [0.515, 0.801, 12.276], [4.616, 8.936, 14.434], [8.866, 0.202, 16.904], [2.067, 2.295, 13.382], [0.017, 4.357, 14.267]]}, "structure_after_r2SCAN": {"cell_angstrom": [10.5, 10.5, 28.0], "elements": "O O Si O O O O O O Si Si O Si Si Si O O O Si O O O Si O O O Si Si O O Si O O O Si O Si O O Si O O O O O Si O Si O Si Si O O Si Si Si O O O O O Si O O O O Si Si O O O O Hf Hf O Hf O O Hf O Hf O O Hf Hf O Hf O Hf O O O O O O Hf O O O O O Hf O Hf O O Hf Hf O O Hf O O O O O O O O O Hf O O O O Hf O O Hf Hf Hf O O Hf O Hf Hf O O O O O Hf O Pm O O O Pm Pm Pm O O O", "tags": "1000010001111101010001000001111010010001110111011001110010010001001010101112121211112221212222111111221111212121222121221211221211112222222211221111111111", "positions_angstrom": [[5.325, 4.327, 10.134], [2.27, 1.735, 8.364], [4.449, 5.534, 6.166], [8.019, 7.15, 5.173], [8.524, 3.012, 6.398], [9.741, 6.371, 10.117], [5.318, 6.712, 5.425], [0.569, 9.319, 8.613], [6.514, 10.289, 7.664], [2.853, 0.753, 9.466], [3.757, 6.328, 16.05], [5.836, 8.706, 9.753], [10.121, 3.414, 10.093], [2.235, 8.066, 11.689], [6.81, 8.898, 8.481], [10.448, 1.918, 10.519], [5.598, 1.404, 5.8], [8.331, 9.057, 9.091], [6.651, 0.181, 6.065], [6.735, 7.722, 7.371], [9.37, 0.597, 7.817], [3.732, 7.805, 15.403], [8.494, 4.187, 7.51], [1.124, 5.967, 8.289], [9.398, 8.479, 6.864], [2.342, 7.92, 7.142], [1.857, 1.486, 6.776], [0.801, 5.968, 9.851], [2.885, 1.08, 10.949], [3.494, 5.064, 15.036], [9.557, 1.093, 15.234], [7.057, 4.287, 8.211], [7.297, 5.985, 11.046], [2.818, 5.676, 6.072], [5.484, 4.293, 8.555], [10.856, 2.107, 15.426], [4.62, 2.615, 6.298], [8.17, 0.663, 5.629], [8.886, 5.684, 7.094], [5.127, 8.239, 11.173], [5.278, 1.324, 13.681], [5.874, 8.684, 12.527], [1.88, 10.378, 6.544], [5.734, 4.592, 12.7], [0.933, 4.404, 10.299], [9.695, 5.609, 14.201], [4.791, 5.529, 7.761], [5.808, 5.356, 11.316], [3.602, 8.808, 11.198], [1.972, 9.331, 7.777], [1.638, 6.504, 6.822], [9.015, 4.048, 11.138], [2.36, 7.299, 13.09], [8.847, 5.672, 11.289], [9.27, 1.555, 6.494], [6.573, 7.714, 5.751], [1.762, 7.054, 10.517], [0.367, 1.914, 6.217], [4.869, 4.063, 5.566], [3.135, 10.414, 14.18], [4.868, 2.918, 7.9], [9.285, 6.987, 6.212], [3.149, 9.836, 8.769], [8.057, 1.786, 15.186], [9.59, 3.572, 8.538], [6.321, 9.27, 5.279], [3.71, 1.429, 13.98], [9.541, 9.507, 8.12], [1.185, 9.274, 12.071], [3.066, 2.214, 5.978], [4.862, 6.639, 11.14], [0.346, 6.641, 5.82], [5.554, 4.727, 18.495], [9.129, 4.461, 18.644], [10.86, 0.505, 19.024], [3.919, 0.94, 21.171], [7.355, 8.677, 18.96], [9.169, 10.032, 20.692], [5.65, 9.744, 18.447], [7.418, 7.626, 22.705], [11.062, 2.047, 17.512], [3.672, 2.281, 15.386], [9.263, 8.3, 17.443], [7.392, 2.065, 17.297], [10.918, 6.187, 21.182], [3.915, 4.813, 22.656], [9.172, 3.523, 22.278], [2.292, 0.845, 17.246], [5.67, 8.774, 22.276], [2.324, 6.158, 16.994], [2.17, 7.304, 20.89], [5.667, 2.058, 20.885], [5.669, 7.306, 20.887], [3.917, 10.064, 22.639], [1.274, 8.724, 17.29], [9.085, 9.93, 18.576], [9.212, 2.966, 17.323], [6.355, 8.685, 16.589], [5.2, 6.001, 16.862], [4.044, 0.696, 19.048], [10.917, 7.626, 22.705], [3.919, 6.187, 21.182], [3.994, 8.729, 18.376], [2.248, 4.756, 18.599], [5.657, 0.731, 17.006], [10.987, 6.04, 18.966], [7.418, 6.19, 21.179], [4.042, 1.972, 17.326], [10.923, 2.373, 22.698], [7.294, 3.477, 18.799], [9.169, 8.777, 22.277], [5.838, 3.295, 16.775], [9.174, 4.782, 20.699], [2.173, 2.057, 20.88], [2.164, 10.029, 20.692], [7.534, 0.731, 18.886], [7.421, 10.069, 22.648], [10.369, 6.886, 15.114], [5.674, 10.03, 20.693], [10.924, 4.816, 22.656], [2.377, 9.821, 18.548], [3.919, 2.37, 22.705], [7.216, 5.997, 19.006], [1.991, 3.476, 16.929], [5.664, 4.78, 20.699], [5.668, 3.523, 22.28], [9.031, 5.825, 17.202], [7.419, 4.816, 22.65], [2.058, 3.684, 14.86], [7.49, 7.311, 17.475], [10.814, 6.977, 17.115], [3.906, 5.866, 19.15], [9.167, 7.306, 20.888], [10.921, 0.938, 21.172], [7.419, 2.376, 22.701], [2.169, 8.773, 22.276], [7.419, 0.94, 21.173], [3.921, 7.624, 22.708], [10.918, 10.067, 22.647], [9.17, 2.057, 20.885], [11.016, 3.472, 18.96], [3.934, 3.442, 18.656], [2.172, 3.522, 22.278], [2.169, 4.778, 20.697], [6.504, 3.513, 14.369], [8.303, 4.933, 14.656], [9.451, 6.209, 12.697], [10.07, 10.561, 14.121], [1.489, 8.72, 14.46], [0.907, 0.978, 12.239], [5.284, 9.368, 14.518], [9.436, 0.486, 16.82], [2.516, 2.367, 13.3], [0.464, 4.584, 14.194]]}, "notes_on_the_results": {"known_limit": "Where our DFT code holds a lanthanide's 4f shell in the core, it uses pslibrary's PAW files with an added f projector. That projector was set by agreement with VASP, so a repeat in VASP isn't wholly independent. "}, "run_times": ["melt and quench of 2 cells with the learned potential PET-MAD, 64 runs (154 atoms): 2,827 to 5,290 s each on 4 vCPUs (AMD EPYC).", "r²SCAN relaxation in our DFT code, 128 runs (154 atoms): 116 to 854 s each on 16 vCPUs (AMD EPYC, Intel Xeon).", "HSE06 single point in our DFT code, 4 runs (154 atoms): 492 to 603 s each on 16 vCPUs (AMD EPYC)."]}